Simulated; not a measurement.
{"material": "GaAs/Hg₀.₃₇₅Zn₀.₆₂₅S₀.₆₈₇₅Se₀.₂₅Te₀.₀₆₂₅ on Ge(110)", "family": "junctions between semiconductors of different families", "design": {"substrate": "Ge", "face": "110", "first": "GaAs", "second": "Hg0.375Zn0.625S0.6875Se0.25Te0.0625"}, "junction": "GaAs/Hg₀.₃₇₅Zn₀.₆₂₅S₀.₆₈₇₅Se₀.₂₅Te₀.₀₆₂₅ on Ge(110)", "substrate": "Ge", "face": "110", "method": "VASP. Each layer is strained to the substrate's lattice and relaxed in r²SCAN+rVV10. Its band edges are HSE06's, plus the shift that spin–orbit coupling gives the valence edge in r²SCAN. A superlattice of the two, relaxed in r²SCAN, lines them up. An alloy's conduction edge is the centre of its lowest unfolded valley. Its valence edge comes from the centre of its cell's three top levels, split again by the standard three-band formula, with its parents' calculated splitting under this strain and the cell's own strength of spin–orbit coupling.", "check_against_measurements": {"summary": "Against 14 measured junctions between families, the barrier for holes missed by 0.38 eV on average and by up to 0.75. Ten have germanium or its tin alloy as one side, six of them from one laboratory, and all ten steps came out too large in size. Only two join a III–V to a II–VI, and both came out about 0.2 eV too small. The other two, with silicon and copper chloride, came out 0.6 eV too small, and silicon-rich layers were left out of these rules after that was seen. Ten were measured on (001), where the offset depends on the interface's make-up, and all were calculated on (110). Barriers for electrons missed by 0.34 on average, their changes were no better than predicting none, and the gaps weren't scored.", "properties": {"barrier for holes": {"bar": "missed, with values 0.38 eV off on average against a bar of 0.34, though its error in a change is 0.17 where predicting no change has 0.49", "least_change_taken_as_resolved": "0.65 eV"}}, "failed": {"barrier for electrons": "an error in a change of 0.34 eV, against a bar of 0.17 and 0.33 for predicting no change"}}, "limits": "The atoms are at rest and the interfaces abrupt. Each layer is taken as coherent and uniform, whether or not it could be grown so. This method's gaps are mostly too small, by up to about 0.3 eV in cubic III–V compounds, 0.5 in cubic II–VI ones and 0.9 in ZnO, so it can close a narrow gap that is really open. Real interfaces between families mix and dope each other, which is left out. Against the centre of the top levels in cells of 256 atoms, in r²SCAN without spin–orbit coupling, an alloy's valence edge was mostly within 0.04 eV, but up to 0.12 too low in alloys of very unlike anions, whose highest, partly localised level lay up to 0.18 above it. The small cell also mixes the valleys, so the conduction edge can lie 0.3 eV above the cell's lowest level, and is then uncertain by about 0.1.", "definition": "A barrier is the step in energy that a carrier meets in passing from the first layer into the second, as the mean of the superlattice's two interfaces. For electrons it is the second layer's conduction edge less the first's, and for holes the first layer's valence edge less the second's.", "barriers_eV": {"HSE06": {"electrons": -0.501, "holes": 0.653}, "HSE06 with spin–orbit coupling": {"electrons": -0.501, "holes": 0.691}}, "alignment_as_calculated": "of type II, with electrons in the second layer and holes in the first, whose edges lie 0.81 eV apart, though its smaller barrier is near enough to zero for the method's error to change the type", "first_layer": {"material": "GaAs", "cell": "four atoms", "unstrained_a_by_Vegards_law_A": 5.651, "mean_strain_in_plane_percent": -0.02, "strain_along_growth_axis_percent": 0.01, "mean_tensile_stress_in_plane_GPa": -0.1, "mean_bond_lengths_A": {"Ga–As": 2.447}, "band_gap_eV": {"HSE06": 1.414, "HSE06 with spin–orbit coupling": 1.306}, "HSE06_valleys_above_conduction_edge_eV": {"Γ": [0.0], "L": [0.35, 0.35, 0.35, 0.35], "Δ": [0.62, 0.62, 0.62], "X": [0.65, 0.65, 0.65]}, "r2SCAN_splitting_of_top_two_valence_bands_eV": 0.001, "structure_before_relaxing": {"cell_A": [[3.995, 0.0, 0.0], [0.0, 5.65, 0.0], [0.0, 0.0, 3.996]], "symbols": ["Ga", "As", "Ga", "As"], "positions_A": [[0.0, 0.0, 0.999], [0.0, 1.412, 2.997], [1.998, 2.825, 2.997], [1.998, 4.238, 0.999]]}, "structure_after_relaxing": {"cell_A": [[3.995, 0.0, 0.0], [0.0, 5.65, 0.0], [0.0, 0.0, 3.996]], "symbols": ["Ga", "As", "Ga", "As"], "positions_A": [[0.0, 0.0, 0.999], [0.0, 1.412, 2.997], [1.998, 2.825, 2.997], [1.998, 4.238, 0.999]]}}, "second_layer": {"material": "Hg0.375Zn0.625S0.6875Se0.25Te0.0625", "cell": "one special quasirandom structure of 32 atoms", "unstrained_a_by_Vegards_law_A": 5.682, "mean_strain_in_plane_percent": -0.56, "strain_along_growth_axis_percent": -0.2, "mean_tensile_stress_in_plane_GPa": -0.8, "mean_bond_lengths_A": {"Hg–S": 2.548, "Hg–Se": 2.627, "Hg–Te": 2.736, "Zn–S": 2.345, "Zn–Se": 2.447, "Zn–Te": 2.578}, "band_gap_eV": {"HSE06": 1.567, "HSE06 with spin–orbit coupling": 1.497}, "HSE06_valleys_above_conduction_edge_eV": {"Γ": [0.0], "L": [1.41, 1.47, 1.53, 1.57], "X": [2.17, 2.15, 2.09], "Δ": [2.23, 2.24, 2.12]}, "splitting_of_top_two_valence_bands_from_its_parents_under_this_strain_eV": 0.03, "small_cells_own_highest_level_above_the_valence_edge_eV": 0.128, "structure_before_relaxing": {"cell_A": [[7.99, 0.0, 0.0], [0.0, 11.3, 0.0], [0.0, 0.0, 8.063]], "symbols": ["Zn", "S", "Zn", "S", "Zn", "Se", "Zn", "S", "Hg", "S", "Zn", "S", "Zn", "S", "Zn", "S", "Hg", "S", "Hg", "S", "Zn", "Se", "Hg", "Se", "Hg", "S", "Zn", "S", "Hg", "Te", "Zn", "Se"], "positions_A": [[0.0, 0.0, 1.008], [0.0, 1.412, 3.024], [1.998, 2.825, 3.024], [1.998, 4.238, 1.008], [0.0, 0.0, 5.039], [0.0, 1.412, 7.055], [1.998, 2.825, 7.055], [1.998, 4.238, 5.039], [0.0, 5.65, 1.008], [0.0, 7.062, 3.024], [1.998, 8.475, 3.024], [1.998, 9.888, 1.008], [0.0, 5.65, 5.039], [0.0, 7.062, 7.055], [1.998, 8.475, 7.055], [1.998, 9.888, 5.039], [3.995, 0.0, 1.008], [3.995, 1.412, 3.024], [5.993, 2.825, 3.024], [5.993, 4.238, 1.008], [3.995, 0.0, 5.039], [3.995, 1.412, 7.055], [5.993, 2.825, 7.055], [5.993, 4.238, 5.039], [3.995, 5.65, 1.008], [3.995, 7.062, 3.024], [5.993, 8.475, 3.024], [5.993, 9.888, 1.008], [3.995, 5.65, 5.039], [3.995, 7.062, 7.055], [5.993, 8.475, 7.055], [5.993, 9.888, 5.039]]}, "structure_after_relaxing": {"cell_A": [[7.99, 0.0, 0.0], [0.0, 11.3, 0.0], [0.0, 0.0, 8.019]], "symbols": ["Zn", "S", "Zn", "S", "Zn", "Se", "Zn", "S", "Hg", "S", "Zn", "S", "Zn", "S", "Zn", "S", "Hg", "S", "Hg", "S", "Zn", "Se", "Hg", "Se", "Hg", "S", "Zn", "S", "Hg", "Te", "Zn", "Se"], "positions_A": [[0.054, -0.1, 1.1], [0.158, 1.219, 3.008], [1.924, 2.741, 3.051], [1.895, 3.992, 1.061], [0.097, -0.05, 4.95], [0.125, 1.219, 7.046], [1.918, 2.869, 7.016], [1.778, 4.124, 4.986], [0.025, 5.811, 1.002], [0.063, 7.226, 3.124], [2.01, 8.541, 3.022], [1.854, 9.764, 1.028], [0.101, 5.804, 4.969], [0.069, 7.192, 6.876], [1.857, 8.682, 6.972], [1.987, 9.89, 4.967], [4.002, -0.142, 0.987], [3.815, 1.349, 3.101], [6.02, 2.552, 3.028], [6.036, 4.224, 1.1], [3.895, -0.051, 4.953], [3.871, 1.415, 6.891], [6.067, 2.862, 7.009], [6.125, 4.402, 4.909], [3.883, 5.535, 1.14], [3.991, 7.333, 2.99], [6.036, 8.472, 3.004], [6.174, 9.809, 1.049], [3.802, 5.626, 4.908], [4.016, 7.292, 7.064], [6.228, 8.632, 7.027], [6.009, 9.966, 4.97]]}}, "superlattice_before_relaxing": {"cell_A": [[7.99, 0.0, 0.0], [0.0, 11.3, 0.0], [0.0, 0.0, 32.024]], "symbols": ["Ga", "As", "Ga", "As", "Ga", "As", "Ga", "As", "Ga", "As", "Ga", "As", "Ga", "As", "Ga", "As", "Ga", "As", "Ga", "As", "Ga", "As", "Ga", "As", "Ga", "As", "Ga", "As", "Ga", "As", "Ga", "As", "Ga", "As", "Ga", "As", "Ga", "As", "Ga", "As", "Ga", "As", "Ga", "As", "Ga", "As", "Ga", "As", "Ga", "As", "Ga", "As", "Ga", "As", "Ga", "As", "Ga", "As", "Ga", "As", "Ga", "As", "Ga", "As", "Zn", "S", "Zn", "S", "Zn", "Se", "Zn", "S", "Hg", "S", "Zn", "S", "Zn", "S", "Zn", "S", "Hg", "S", "Hg", "S", "Zn", "Se", "Hg", "Se", "Hg", "S", "Zn", "S", "Hg", "Te", "Zn", "Se", "Zn", "S", "Zn", "S", "Zn", "Se", "Zn", "S", "Hg", "S", "Zn", "S", "Zn", "S", "Zn", "S", "Hg", "S", "Hg", "S", "Zn", "Se", "Hg", "Se", "Hg", "S", "Zn", "S", "Hg", "Te", "Zn", "Se"], "positions_A": [[7.99, 0.0, 0.999], [7.99, 1.412, 2.997], [1.998, 2.825, 2.997], [1.998, 4.238, 0.999], [7.99, 0.0, 4.995], [7.99, 1.412, 6.993], [1.998, 2.825, 6.993], [1.998, 4.238, 4.995], [7.99, 0.0, 8.992], [7.99, 1.412, 10.99], [1.998, 2.825, 10.99], [1.998, 4.238, 8.992], [7.99, 0.0, 12.988], [7.99, 1.412, 14.986], [1.998, 2.825, 14.986], [1.998, 4.238, 12.988], [7.99, 5.65, 0.999], [7.99, 7.062, 2.997], [1.998, 8.475, 2.997], [1.998, 9.888, 0.999], [7.99, 5.65, 4.995], [7.99, 7.062, 6.993], [1.998, 8.475, 6.993], [1.998, 9.888, 4.995], [7.99, 5.65, 8.992], [7.99, 7.062, 10.99], [1.998, 8.475, 10.99], [1.998, 9.888, 8.992], [7.99, 5.65, 12.988], [7.99, 7.062, 14.986], [1.998, 8.475, 14.986], [1.998, 9.888, 12.988], [3.995, 0.0, 0.999], [3.995, 1.412, 2.997], [5.993, 2.825, 2.997], [5.993, 4.238, 0.999], [3.995, 0.0, 4.995], [3.995, 1.412, 6.993], [5.993, 2.825, 6.993], [5.993, 4.238, 4.995], [3.995, 0.0, 8.992], [3.995, 1.412, 10.99], [5.993, 2.825, 10.99], [5.993, 4.238, 8.992], [3.995, 0.0, 12.988], [3.995, 1.412, 14.986], [5.993, 2.825, 14.986], [5.993, 4.238, 12.988], [3.995, 5.65, 0.999], [3.995, 7.062, 2.997], [5.993, 8.475, 2.997], [5.993, 9.888, 0.999], [3.995, 5.65, 4.995], [3.995, 7.062, 6.993], [5.993, 8.475, 6.993], [5.993, 9.888, 4.995], [3.995, 5.65, 8.992], [3.995, 7.062, 10.99], [5.993, 8.475, 10.99], [5.993, 9.888, 8.992], [3.995, 5.65, 12.988], [3.995, 7.062, 14.986], [5.993, 8.475, 14.986], [5.993, 9.888, 12.988], [0.054, 11.2, 17.085], [0.158, 1.219, 18.993], [1.924, 2.741, 19.036], [1.895, 3.992, 17.046], [0.097, 11.25, 20.935], [0.125, 1.219, 23.031], [1.918, 2.869, 23.001], [1.778, 4.124, 20.971], [0.025, 5.811, 16.987], [0.063, 7.226, 19.11], [2.01, 8.541, 19.007], [1.854, 9.764, 17.013], [0.101, 5.804, 20.955], [0.069, 7.192, 22.861], [1.857, 8.682, 22.957], [1.987, 9.89, 20.952], [4.002, 11.158, 16.972], [3.815, 1.349, 19.087], [6.02, 2.552, 19.013], [6.036, 4.224, 17.085], [3.895, 11.249, 20.939], [3.871, 1.415, 22.876], [6.067, 2.862, 22.994], [6.125, 4.402, 20.894], [3.883, 5.535, 17.125], [3.991, 7.333, 18.975], [6.036, 8.472, 18.989], [6.174, 9.809, 17.034], [3.802, 5.626, 20.893], [4.016, 7.292, 23.049], [6.228, 8.632, 23.012], [6.009, 9.966, 20.955], [0.054, 11.2, 25.104], [0.158, 1.219, 27.012], [1.924, 2.741, 27.055], [1.895, 3.992, 25.065], [0.097, 11.25, 28.954], [0.125, 1.219, 31.05], [1.918, 2.869, 31.02], [1.778, 4.124, 28.99], [0.025, 5.811, 25.006], [0.063, 7.226, 27.129], [2.01, 8.541, 27.027], [1.854, 9.764, 25.033], [0.101, 5.804, 28.974], [0.069, 7.192, 30.881], [1.857, 8.682, 30.976], [1.987, 9.89, 28.971], [4.002, 11.158, 24.991], [3.815, 1.349, 27.106], [6.02, 2.552, 27.032], [6.036, 4.224, 25.104], [3.895, 11.249, 28.958], [3.871, 1.415, 30.895], [6.067, 2.862, 31.013], [6.125, 4.402, 28.914], [3.883, 5.535, 25.144], [3.991, 7.333, 26.994], [6.036, 8.472, 27.009], [6.174, 9.809, 25.053], [3.802, 5.626, 28.912], [4.016, 7.292, 31.068], [6.228, 8.632, 31.031], [6.009, 9.966, 28.975]]}, "superlattice_after_relaxing": {"cell_A": [[7.99, 0.0, 0.0], [0.0, 11.3, 0.0], [0.0, 0.0, 32.024]], "symbols": ["Ga", "As", "Ga", "As", "Ga", "As", "Ga", "As", "Ga", "As", "Ga", "As", "Ga", "As", "Ga", "As", "Ga", "As", "Ga", "As", "Ga", "As", "Ga", "As", "Ga", "As", "Ga", "As", "Ga", "As", "Ga", "As", "Ga", "As", "Ga", "As", "Ga", "As", "Ga", "As", "Ga", "As", "Ga", "As", "Ga", "As", "Ga", "As", "Ga", "As", "Ga", "As", "Ga", "As", "Ga", "As", "Ga", "As", "Ga", "As", "Ga", "As", "Ga", "As", "Zn", "S", "Zn", "S", "Zn", "Se", "Zn", "S", "Hg", "S", "Zn", "S", "Zn", "S", "Zn", "S", "Hg", "S", "Hg", "S", "Zn", "Se", "Hg", "Se", "Hg", "S", "Zn", "S", "Hg", "Te", "Zn", "Se", "Zn", "S", "Zn", "S", "Zn", "Se", "Zn", "S", "Hg", "S", "Zn", "S", "Zn", "S", "Zn", "S", "Hg", "S", "Hg", "S", "Zn", "Se", "Hg", "Se", "Hg", "S", "Zn", "S", "Hg", "Te", "Zn", "Se"], "positions_A": [[7.999, 0.063, 1.085], [7.992, 1.546, 3.02], [1.991, 2.955, 2.979], [1.976, 4.282, 0.926], [7.988, 0.124, 5.014], [7.991, 1.536, 7.015], [1.997, 2.949, 7.012], [2.004, 4.355, 5.0], [7.994, 0.13, 9.016], [7.994, 1.554, 11.004], [2.001, 2.964, 11.038], [1.999, 4.365, 9.018], [7.996, 0.153, 12.998], [7.987, 1.403, 15.08], [1.949, 2.852, 15.059], [1.995, 4.351, 13.08], [8.046, 5.785, 1.013], [8.002, 7.21, 2.995], [1.996, 8.622, 3.031], [1.964, 9.95, 0.999], [7.994, 5.765, 4.98], [7.995, 7.194, 6.974], [1.998, 8.612, 7.018], [2.002, 10.03, 5.025], [7.996, 5.785, 8.971], [7.997, 7.192, 10.965], [2.004, 8.6, 11.023], [2.0, 10.016, 9.023], [7.997, 5.763, 12.936], [8.001, 7.198, 14.893], [1.986, 8.588, 14.98], [1.996, 10.038, 13.009], [3.977, 0.018, 1.014], [3.997, 1.536, 2.954], [6.001, 2.947, 3.075], [6.016, 4.444, 1.174], [3.999, 0.141, 4.974], [4.0, 1.542, 6.982], [5.998, 2.951, 7.041], [5.99, 4.364, 5.059], [3.997, 0.126, 8.973], [3.999, 1.551, 10.956], [5.996, 2.961, 11.016], [5.998, 4.374, 9.023], [3.998, 0.134, 12.933], [4.007, 1.569, 14.885], [6.054, 2.879, 14.979], [6.004, 4.359, 13.024], [3.939, 5.681, 1.193], [3.984, 7.207, 3.076], [5.994, 8.614, 2.982], [6.02, 9.972, 0.957], [3.994, 5.779, 5.045], [3.995, 7.202, 7.022], [5.997, 8.61, 7.008], [5.99, 10.013, 5.001], [3.996, 5.777, 8.993], [3.996, 7.179, 10.983], [5.994, 8.597, 11.026], [5.996, 10.014, 9.02], [3.998, 5.77, 12.97], [4.006, 7.257, 14.887], [6.028, 8.6, 15.008], [6.002, 10.035, 13.019], [0.032, 11.143, 16.968], [0.162, 1.078, 18.965], [1.939, 2.595, 19.067], [1.989, 3.943, 17.133], [0.098, 11.117, 20.909], [0.118, 1.087, 23.004], [1.927, 2.72, 22.983], [1.781, 3.992, 20.978], [0.036, 5.702, 16.936], [0.06, 7.077, 19.127], [2.006, 8.399, 19.011], [1.9, 9.707, 17.021], [0.099, 5.663, 20.969], [0.063, 7.026, 22.893], [1.85, 8.516, 22.961], [1.981, 9.739, 20.956], [3.996, 11.285, 16.844], [3.813, 1.203, 19.141], [6.011, 2.403, 18.93], [6.002, 4.052, 16.949], [3.899, 11.083, 20.964], [3.88, 1.265, 22.892], [6.064, 2.747, 22.924], [6.123, 4.259, 20.81], [3.937, 5.622, 16.803], [3.988, 7.185, 18.896], [6.033, 8.317, 18.999], [6.116, 9.724, 17.058], [3.804, 5.499, 20.815], [4.016, 7.134, 23.007], [6.231, 8.474, 23.009], [6.017, 9.814, 20.955], [0.046, 11.058, 25.069], [0.155, 1.076, 26.98], [1.922, 2.598, 27.007], [1.911, 3.853, 25.037], [0.089, 11.125, 28.932], [0.093, 1.257, 30.95], [1.961, 2.857, 30.958], [1.79, 4.016, 28.902], [0.02, 5.647, 25.058], [0.051, 7.086, 27.165], [1.993, 8.407, 27.024], [1.848, 9.619, 25.024], [0.082, 5.659, 29.015], [0.034, 7.029, 30.991], [1.821, 8.592, 31.022], [1.965, 9.743, 28.976], [3.99, 11.027, 25.017], [3.806, 1.198, 27.146], [6.01, 2.401, 27.007], [6.027, 4.065, 25.071], [3.882, 11.096, 29.003], [3.883, 1.301, 30.944], [6.001, 2.927, 31.198], [6.131, 4.231, 28.901], [3.892, 5.417, 25.132], [3.983, 7.201, 26.999], [6.032, 8.339, 26.978], [6.165, 9.668, 25.032], [3.839, 5.478, 28.91], [3.993, 7.158, 31.083], [6.2, 8.541, 31.027], [6.007, 9.825, 28.944]]}, "run_times": ["r²SCAN+rVV10 relaxation of a strained layer in VASP, 2 runs (4 to 32 atoms): 59 to 3,607 s each on 16 vCPUs (AMD EPYC).", "r²SCAN and HSE06 levels of a strained layer in VASP, 2 runs (4 to 32 atoms): 190 to 1,912 s each on 16 vCPUs (AMD EPYC).", "r²SCAN levels of a strained layer, without and with spin–orbit coupling, in VASP, 2 runs (4 to 32 atoms): 41 to 1,005 s each on 16 vCPUs (AMD EPYC, Intel Xeon).", "r²SCAN relaxation of the superlattice in VASP (128 atoms): 4,321 s on 60 vCPUs (AMD EPYC)."]}